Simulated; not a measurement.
{"material": "amorphous Y₂O₃ on GaSb", "family": "amorphous insulators on silicon, germanium and other cubic channels", "design": {"channel": "GaSb", "host": "Y", "guest": "Y", "share": 0.4, "nitrogen": 0}, "what": "one periodic stack of amorphous Y₂O₃ and GaSb(001), with two interfaces", "formula": "Ga48Y60O102Sb40", "method": "A stack is periodic, with two abrupt interfaces on GaSb(001), and has no native oxide, interlayer, hydrogen or fixed charge. Both of the channel's faces end in Ga. The insulator has just enough extra anions to take the electrons of the faces' cut bonds. The insulator was melted and quenched between the faces by the learned potential PET-MAD, with every mass set to 25 u, under restraints that keep the channel whole, its back bonds free of anions, the anions apart and the film unpolarised. Then r²SCAN relaxed it for up to about eight steps at one k-point, with the channel's inner planes held, and lined up the two sides by the potentials at their atoms. The insulator's edges are medians over 6 cells of the glass alone, which PET-MAD quenched and r²SCAN relaxed. They are from PBE0 with 1/ε∞ of exact exchange, in one snapshot of PET-MAD's zero-point and 300 K vibrations. The channel's edges are HSE06's at r²SCAN's lattice, with the valence edge raised as spin–orbit coupling raises r²SCAN's. The code is our DFT code, but for the channel's lattice and spin–orbit shift and the glass's ε∞, which are VASP's.", "check_against_measurements": {"summary": "This method failed its check, against internal photoemission from one group on 12 channels and photoemission from seven groups on silicon. Between channels, a change in the insulator's conduction edge over the channel's valence edge was 0.68 eV off (root mean square), where 0.5 was allowed and predicting no change gives 0.70. A change of insulator was 0.69 eV off for electrons, against 0.64, and 0.87 for holes, against 0.92. Without silica, both were about twice as far off as predicting no change. Against internal photoemission, the conduction edges of insulators other than silica lay 0.5 eV too low on silicon, on average, and 0.5 eV too high on germanium. Barriers for holes were 0.7 eV too high on average, and Al₂O₃'s and HfO₂'s on silicon 0.9 to 2.3 eV too high. Nine of the alloy channels weren't compared, SiGe among them. The channel's gap, which the barrier for electrons subtracts, is unchecked, as are the density, the permittivity and the bonds.", "properties": {}}, "caveats": ["The potential feels no long-range field, and it sets where the ions near the interface end up, and so the interface's dipole. Melting eight pairs again in r²SCAN moved their mean barriers by up to 0.7 eV, and the standard errors leave that out.", "A stack has a gap if r²SCAN gives it over 0.3 eV at its one k-point. The others are averaged in, and the mean is unsound if they are the majority.", "By our own rule, a cell is partly crystallised if its cations' strongest Bragg peak is over half a perfect crystal's. Glassy ones have 0.15 to 0.4 of it, and some lie between.", "The hybrid's gaps of these glasses can miss those of real films by about 2 eV either way. Silica's is 9.9 eV against a measured 8.9 (Afanas'ev and Stesmans, 2000)."], "this_stack": {"electron_barrier_ev": 1.796, "hole_barrier_ev": 3.151, "r2scan_gap_at_one_k_point_ev": 0.94}, "mean_of_all_stacks": {"electron_barrier_ev": 1.888, "hole_barrier_ev": 3.059, "percent_with_a_gap": 90.0}, "partly_crystallised": false, "strongest_bragg_peak_of_the_cations": 0.293, "mean_atom_of_the_channel_faces": {"bonds_to_insulator_anions": 2.062, "bonds_to_insulator_cations": 0.125, "bonds_along_the_face": 0.0, "share_with_under_four_bonds": 0.0}, "largest_force_left_ev_angstrom": 0.07, "quench_ps": 13.8, "structure_from_learned_potential": {"lattice_angstrom": [[12.272, 0.0, 0.0], [0.0, 12.272, 0.0], [0.0, 0.0, 33.724]], "sites_fractional": [["Ga", 0.0391, 0.019, 0.447], ["Ga", 0.2204, 0.2289, 0.4553], ["Ga", 0.9993, 0.4813, 0.4472], ["Ga", 0.2758, 0.8053, 0.4634], ["Ga", 0.508, 0.9634, 0.4824], ["Ga", 0.7881, 0.3182, 0.4573], ["Ga", 0.542, 0.5268, 0.4577], ["Ga", 0.7275, 0.7262, 0.4496], ["Sb", 0.1357, 0.3727, 0.4043], ["Sb", 0.3842, 0.1186, 0.4189], ["Sb", 0.1419, 0.8751, 0.4066], ["Sb", 0.3773, 0.6342, 0.4191], ["Sb", 0.6341, 0.3862, 0.4082], ["Sb", 0.8698, 0.129, 0.41], ["Sb", 0.6161, 0.8844, 0.4151], ["Sb", 0.8776, 0.623, 0.4084], ["Ga", 0.0001, 0.2492, 0.3636], ["Ga", 0.2643, 0.014, 0.3646], ["Ga", 0.0019, 0.7504, 0.364], ["Ga", 0.2597, 0.51, 0.3656], ["Ga", 0.4935, 0.2443, 0.3672], ["Ga", 0.7453, 0.9994, 0.3657], ["Ga", 0.4971, 0.7526, 0.3675], ["Ga", 0.7557, 0.5046, 0.3612], ["Sb", 0.125, 0.125, 0.3184], ["Sb", 0.375, 0.375, 0.3184], ["Sb", 0.125, 0.625, 0.3184], ["Sb", 0.375, 0.875, 0.3184], ["Sb", 0.625, 0.125, 0.3184], ["Sb", 0.875, 0.375, 0.3184], ["Sb", 0.625, 0.625, 0.3184], ["Sb", 0.875, 0.875, 0.3184], ["Ga", 0.0, 0.0, 0.2729], ["Ga", 0.25, 0.25, 0.2729], ["Ga", 0.0, 0.5, 0.2729], ["Ga", 0.25, 0.75, 0.2729], ["Ga", 0.5, 0.0, 0.2729], ["Ga", 0.75, 0.25, 0.2729], ["Ga", 0.5, 0.5, 0.2729], ["Ga", 0.75, 0.75, 0.2729], ["Sb", 0.125, 0.375, 0.2274], ["Sb", 0.375, 0.125, 0.2274], ["Sb", 0.125, 0.875, 0.2274], ["Sb", 0.375, 0.625, 0.2274], ["Sb", 0.625, 0.375, 0.2274], ["Sb", 0.875, 0.125, 0.2274], ["Sb", 0.625, 0.875, 0.2274], ["Sb", 0.875, 0.625, 0.2274], ["Ga", 0.0, 0.25, 0.1819], ["Ga", 0.25, 0.0, 0.1819], ["Ga", 0.0, 0.75, 0.1819], ["Ga", 0.25, 0.5, 0.1819], ["Ga", 0.5, 0.25, 0.1819], ["Ga", 0.75, 0.0, 0.1819], ["Ga", 0.5, 0.75, 0.1819], ["Ga", 0.75, 0.5, 0.1819], ["Sb", 0.125, 0.125, 0.1365], ["Sb", 0.375, 0.375, 0.1365], ["Sb", 0.125, 0.625, 0.1365], ["Sb", 0.375, 0.875, 0.1365], ["Sb", 0.625, 0.125, 0.1365], ["Sb", 0.875, 0.375, 0.1365], ["Sb", 0.625, 0.625, 0.1365], ["Sb", 0.875, 0.875, 0.1365], ["Ga", 0.0055, 0.9927, 0.0911], ["Ga", 0.2503, 0.2495, 0.0935], ["Ga", 0.9989, 0.5015, 0.0908], ["Ga", 0.2554, 0.743, 0.0868], ["Ga", 0.5063, 0.9937, 0.0917], ["Ga", 0.7441, 0.254, 0.0887], ["Ga", 0.5035, 0.496, 0.0872], ["Ga", 0.7526, 0.7482, 0.0934], ["Sb", 0.1189, 0.3627, 0.0478], ["Sb", 0.3848, 0.1318, 0.0511], ["Sb", 0.1237, 0.8685, 0.0421], ["Sb", 0.389, 0.6192, 0.0353], ["Sb", 0.6196, 0.3679, 0.037], ["Sb", 0.8733, 0.1162, 0.0476], ["Sb", 0.6261, 0.8596, 0.0461], ["Sb", 0.8795, 0.636, 0.0464], ["Ga", 0.0216, 0.2025, 0.0026], ["Ga", 0.2494, 0.0187, 0.0099], ["Ga", 0.9692, 0.7831, 0.9937], ["Ga", 0.2686, 0.4564, 0.0029], ["Ga", 0.4601, 0.2527, 0.991], ["Ga", 0.7661, 0.9765, 0.0037], ["Ga", 0.5615, 0.7087, 0.9883], ["Ga", 0.7502, 0.5157, 0.0026], ["O", 0.0015, 0.9871, 0.5014], ["Y", 0.2551, 0.9766, 0.8174], ["O", 0.9967, 0.2242, 0.9476], ["Y", 0.9545, 0.2934, 0.8753], ["O", 0.8383, 0.8173, 0.7754], ["Y", 0.2628, 0.506, 0.7663], ["O", 0.5628, 0.2082, 0.8464], ["O", 0.6477, 0.0093, 0.6377], ["O", 0.3874, 0.4672, 0.7208], ["O", 0.407, 0.5945, 0.7987], ["O", 0.7795, 0.3844, 0.6053], ["O", 0.7819, 0.5255, 0.8073], ["O", 0.5518, 0.8401, 0.7277], ["O", 0.8138, 0.5149, 0.6714], ["Y", 0.1774, 0.4847, 0.6138], ["O", 0.5117, 0.6772, 0.6559], ["Y", 0.1112, 0.0131, 0.7261], ["Y", 0.6526, 0.7186, 0.539], ["O", 0.8728, 0.8913, 0.9752], ["O", 0.9794, 0.1282, 0.7608], ["Y", 0.5485, 0.3911, 0.7313], ["Y", 0.4237, 0.5078, 0.551], ["O", 0.0181, 0.4055, 0.6409], ["O", 0.9284, 0.3623, 0.4743], ["Y", 0.6077, 0.0077, 0.5706], ["O", 0.9847, 0.7036, 0.9475], ["Y", 0.4191, 0.1802, 0.8859], ["Y", 0.9276, 0.1601, 0.502], ["Y", 0.2886, 0.2129, 0.5639], ["O", 0.1728, 0.4793, 0.9605], ["Y", 0.7504, 0.8484, 0.9217], ["O", 0.0459, 0.8379, 0.7168], ["O", 0.0929, 0.1497, 0.4666], ["O", 0.7563, 0.6982, 0.8874], ["O", 0.375, 0.6092, 0.8809], ["O", 0.1485, 0.1198, 0.9873], ["Y", 0.6717, 0.9255, 0.7676], ["Y", 0.784, 0.6982, 0.8228], ["Y", 0.8139, 0.0349, 0.6563], ["O", 0.6385, 0.9428, 0.8871], ["Y", 0.2527, 0.9633, 0.9176], ["O", 0.7177, 0.3301, 0.7586], ["O", 0.4602, 0.9196, 0.5978], ["Y", 0.0426, 0.5305, 0.8366], ["Y", 0.5221, 0.982, 0.9464], ["O", 0.6576, 0.6015, 0.9701], ["Y", 0.0616, 0.2296, 0.6263], ["O", 0.7362, 0.8639, 0.5742], ["O", 0.5129, 0.3621, 0.7957], ["O", 0.6349, 0.6322, 0.4775], ["O", 0.7921, 0.2443, 0.8558], ["O", 0.5616, 0.8764, 0.5249], ["O", 0.7515, 0.6301, 0.5905], ["O", 0.5124, 0.4373, 0.4995], ["O", 0.7451, 0.2643, 0.506], ["O", 0.6182, 0.7696, 0.8061], ["O", 0.7038, 0.0148, 0.9568], ["Y", 0.5175, 0.6796, 0.7572], ["O", 0.18, 0.0782, 0.5866], ["O", 0.7365, 0.7741, 0.6641], ["O", 0.1895, 0.6274, 0.6573], ["Y", 0.4791, 0.1714, 0.7874], ["O", 0.1524, 0.6406, 0.7915], ["Y", 0.0558, 0.2964, 0.7494], ["O", 0.4466, 0.2366, 0.7194], ["O", 0.3374, 0.3371, 0.9761], ["Y", 0.3882, 0.8174, 0.5512], ["O", 0.3319, 0.1445, 0.826], ["Y", 0.803, 0.3316, 0.667], ["Y", 0.9662, 0.0375, 0.9257], ["Y", 0.513, 0.8699, 0.8479], ["O", 0.3558, 0.7049, 0.7243], ["O", 0.4269, 0.3208, 0.5588], ["Y", 0.9495, 0.0234, 0.8188], ["Y", 0.7391, 0.5375, 0.9099], ["O", 0.49, 0.1673, 0.9475], ["O", 0.0788, 0.5364, 0.489], ["O", 0.6161, 0.2056, 0.5788], ["Y", 0.0277, 0.7599, 0.7767], ["O", 0.9296, 0.6336, 0.7373], ["Y", 0.0405, 0.784, 0.8903], ["Y", 0.5551, 0.1193, 0.6859], ["O", 0.2366, 0.313, 0.7694], ["O", 0.2514, 0.565, 0.5608], ["O", 0.9387, 0.9005, 0.6488], ["Y", 0.5706, 0.8457, 0.6597], ["Y", 0.3617, 0.8841, 0.7266], ["Y", 0.7967, 0.5034, 0.7433], ["O", 0.9702, 0.2547, 0.5517], ["Y", 0.4565, 0.4752, 0.845], ["O", 0.0854, 0.9309, 0.795], ["O", 0.3562, 0.349, 0.8792], ["O", 0.5729, 0.8086, 0.9487], ["O", 0.1327, 0.1962, 0.6901], ["Y", 0.2834, 0.6952, 0.8347], ["O", 0.0857, 0.921, 0.9315], ["Y", 0.7859, 0.1585, 0.7484], ["Y", 0.7938, 0.2353, 0.5737], ["O", 0.0338, 0.5163, 0.5681], ["Y", 0.1856, 0.2588, 0.9427], ["O", 0.5564, 0.0043, 0.8135], ["O", 0.1235, 0.3585, 0.8929], ["Y", 0.4975, 0.3214, 0.6191], ["Y", 0.1267, 0.9282, 0.5523], ["Y", 0.1139, 0.795, 0.6531], ["Y", 0.8591, 0.9018, 0.528], ["Y", 0.0809, 0.3785, 0.5273], ["Y", 0.3627, 0.5917, 0.6739], ["Y", 0.5594, 0.262, 0.5189], ["O", 0.9656, 0.7013, 0.8355], ["O", 0.3443, 0.9607, 0.9721], ["O", 0.4813, 0.6749, 0.5484], ["O", 0.6263, 0.5573, 0.7306], ["O", 0.1683, 0.3221, 0.5847], ["Y", 0.8497, 0.7749, 0.6135], ["Y", 0.2888, 0.3107, 0.6999], ["Y", 0.6892, 0.3619, 0.8243], ["O", 0.2453, 0.1379, 0.9042], ["Y", 0.0131, 0.5325, 0.6909], ["O", 0.7805, 0.0499, 0.8024], ["Y", 0.8917, 0.5169, 0.6062], ["O", 0.2326, 0.4764, 0.8324], ["Y", 0.8659, 0.8066, 0.7084], ["O", 0.3217, 0.4145, 0.6454], ["O", 0.5238, 0.49, 0.6031], ["O", 0.7873, 0.7746, 0.4961], ["Y", 0.1099, 0.6507, 0.5352], ["O", 0.0342, 0.3466, 0.816], ["O", 0.2217, 0.9251, 0.68], ["O", 0.6192, 0.4664, 0.8708], ["O", 0.1184, 0.6101, 0.8883], ["O", 0.9181, 0.3758, 0.721], ["O", 0.2079, 0.7924, 0.514], ["O", 0.9154, 0.4774, 0.885], ["O", 0.8099, 0.0693, 0.5419], ["O", 0.9726, 0.664, 0.6419], ["O", 0.0067, 0.1197, 0.8684], ["O", 0.2667, 0.013, 0.7553], ["O", 0.6142, 0.3723, 0.6686], ["Y", 0.3204, 0.9988, 0.6309], ["O", 0.4184, 0.9831, 0.8905], ["O", 0.8933, 0.9201, 0.8831], ["O", 0.9917, 0.8111, 0.5616], ["Y", 0.6868, 0.0896, 0.8546], ["O", 0.3858, 0.172, 0.6266], ["O", 0.7974, 0.9754, 0.7174], ["Y", 0.2544, 0.495, 0.9014], ["O", 0.7355, 0.1765, 0.6872], ["O", 0.3694, 0.9019, 0.4887], ["Y", 0.6455, 0.5605, 0.6438], ["O", 0.4452, 0.9768, 0.6798], ["O", 0.5175, 0.0904, 0.5129], ["O", 0.2282, 0.8505, 0.597], ["O", 0.1471, 0.4454, 0.7191], ["Y", 0.2156, 0.2964, 0.8345], ["O", 0.2069, 0.8453, 0.8668], ["O", 0.6081, 0.0958, 0.7464], ["O", 0.2281, 0.2839, 0.5065], ["O", 0.8429, 0.479, 0.9616], ["O", 0.8907, 0.1849, 0.6299], ["Y", 0.006, 0.5278, 0.9392], ["O", 0.3672, 0.8411, 0.8055]]}, "structure_after_r2scan": {"lattice_angstrom": [[12.272, 0.0, 0.0], [0.0, 12.272, 0.0], [0.0, 0.0, 33.724]], "sites_fractional": [["Ga", 0.0333, 0.0193, 0.4458], ["Ga", 0.2137, 0.2309, 0.455], ["Ga", 0.9954, 0.4804, 0.4459], ["Ga", 0.272, 0.8056, 0.462], ["Ga", 0.5056, 0.9629, 0.4807], ["Ga", 0.785, 0.3159, 0.4566], ["Ga", 0.5385, 0.526, 0.4565], ["Ga", 0.7259, 0.7239, 0.4495], ["Sb", 0.1328, 0.3726, 0.4035], ["Sb", 0.3793, 0.1209, 0.4191], ["Sb", 0.139, 0.8769, 0.406], ["Sb", 0.3748, 0.6349, 0.4191], ["Sb", 0.6327, 0.3864, 0.4074], ["Sb", 0.867, 0.1292, 0.4098], ["Sb", 0.6163, 0.8817, 0.4147], ["Sb", 0.8751, 0.6232, 0.4079], ["Ga", 0.9983, 0.2476, 0.3633], ["Ga", 0.2638, 0.0141, 0.3642], ["Ga", 0.0012, 0.7498, 0.3638], ["Ga", 0.2586, 0.5098, 0.3654], ["Ga", 0.4926, 0.2437, 0.3672], ["Ga", 0.744, 0.9981, 0.3656], ["Ga", 0.496, 0.7519, 0.3674], ["Ga", 0.7551, 0.5039, 0.3608], ["Sb", 0.125, 0.125, 0.3184], ["Sb", 0.375, 0.375, 0.3184], ["Sb", 0.125, 0.625, 0.3184], ["Sb", 0.375, 0.875, 0.3184], ["Sb", 0.625, 0.125, 0.3184], ["Sb", 0.875, 0.375, 0.3184], ["Sb", 0.625, 0.625, 0.3184], ["Sb", 0.875, 0.875, 0.3184], ["Ga", 0.0, 0.0, 0.2729], ["Ga", 0.25, 0.25, 0.2729], ["Ga", 0.0, 0.5, 0.2729], ["Ga", 0.25, 0.75, 0.2729], ["Ga", 0.5, 0.0, 0.2729], ["Ga", 0.75, 0.25, 0.2729], ["Ga", 0.5, 0.5, 0.2729], ["Ga", 0.75, 0.75, 0.2729], ["Sb", 0.125, 0.375, 0.2274], ["Sb", 0.375, 0.125, 0.2274], ["Sb", 0.125, 0.875, 0.2274], ["Sb", 0.375, 0.625, 0.2274], ["Sb", 0.625, 0.375, 0.2274], ["Sb", 0.875, 0.125, 0.2274], ["Sb", 0.625, 0.875, 0.2274], ["Sb", 0.875, 0.625, 0.2274], ["Ga", 0.0, 0.25, 0.1819], ["Ga", 0.25, 0.0, 0.1819], ["Ga", 0.0, 0.75, 0.1819], ["Ga", 0.25, 0.5, 0.1819], ["Ga", 0.5, 0.25, 0.1819], ["Ga", 0.75, 0.0, 0.1819], ["Ga", 0.5, 0.75, 0.1819], ["Ga", 0.75, 0.5, 0.1819], ["Sb", 0.125, 0.125, 0.1365], ["Sb", 0.375, 0.375, 0.1365], ["Sb", 0.125, 0.625, 0.1365], ["Sb", 0.375, 0.875, 0.1365], ["Sb", 0.625, 0.125, 0.1365], ["Sb", 0.875, 0.375, 0.1365], ["Sb", 0.625, 0.625, 0.1365], ["Sb", 0.875, 0.875, 0.1365], ["Ga", 0.0058, 0.9906, 0.0912], ["Ga", 0.2501, 0.2492, 0.0935], ["Ga", 0.9998, 0.5002, 0.0907], ["Ga", 0.2542, 0.7415, 0.0861], ["Ga", 0.5066, 0.9931, 0.0916], ["Ga", 0.7435, 0.2532, 0.0882], ["Ga", 0.5019, 0.4951, 0.0863], ["Ga", 0.7518, 0.7484, 0.0932], ["Sb", 0.1121, 0.3546, 0.0476], ["Sb", 0.3831, 0.1288, 0.0509], ["Sb", 0.1193, 0.8644, 0.0414], ["Sb", 0.3817, 0.6126, 0.0336], ["Sb", 0.615, 0.3635, 0.0362], ["Sb", 0.8688, 0.1086, 0.0476], ["Sb", 0.6204, 0.8545, 0.0455], ["Sb", 0.8748, 0.6306, 0.0463], ["Ga", 0.019, 0.1895, 0.0027], ["Ga", 0.2484, 0.0131, 0.0104], ["Ga", 0.9618, 0.7735, 0.9934], ["Ga", 0.2595, 0.4459, 0.0022], ["Ga", 0.453, 0.2469, 0.9894], ["Ga", 0.7604, 0.9689, 0.0032], ["Ga", 0.5536, 0.7045, 0.9881], ["Ga", 0.7436, 0.5124, 0.0021], ["O", 0.9972, 0.9856, 0.5002], ["Y", 0.2451, 0.9727, 0.8173], ["O", 0.9907, 0.2068, 0.9476], ["Y", 0.9425, 0.2827, 0.8705], ["O", 0.842, 0.8333, 0.7807], ["Y", 0.2545, 0.5044, 0.7651], ["O", 0.547, 0.2088, 0.8449], ["O", 0.6418, 0.0107, 0.637], ["O", 0.3793, 0.4704, 0.719], ["O", 0.3976, 0.5936, 0.7986], ["O", 0.7728, 0.3873, 0.6042], ["O", 0.7736, 0.5275, 0.8062], ["O", 0.5419, 0.8428, 0.7271], ["O", 0.8039, 0.519, 0.6703], ["Y", 0.1697, 0.4921, 0.6125], ["O", 0.5037, 0.6809, 0.6531], ["Y", 0.0984, 0.0066, 0.7276], ["Y", 0.6466, 0.7187, 0.5381], ["O", 0.863, 0.8793, 0.9744], ["O", 0.9687, 0.1311, 0.7484], ["Y", 0.5393, 0.3936, 0.73], ["Y", 0.4173, 0.5077, 0.5491], ["O", 0.0091, 0.4141, 0.6396], ["O", 0.9244, 0.3627, 0.4736], ["Y", 0.6025, 0.0077, 0.5696], ["O", 0.9789, 0.6916, 0.9479], ["Y", 0.4048, 0.1751, 0.8842], ["Y", 0.9251, 0.1603, 0.5021], ["Y", 0.2803, 0.2181, 0.5639], ["O", 0.162, 0.4634, 0.9593], ["Y", 0.7359, 0.8393, 0.9217], ["O", 0.0389, 0.8344, 0.7163], ["O", 0.0886, 0.1491, 0.4655], ["O", 0.745, 0.6911, 0.8864], ["O", 0.3624, 0.6027, 0.8811], ["O", 0.1498, 0.1153, 0.9877], ["Y", 0.6588, 0.9305, 0.7672], ["Y", 0.7776, 0.699, 0.8229], ["Y", 0.806, 0.0396, 0.6569], ["O", 0.6297, 0.9432, 0.8866], ["Y", 0.2399, 0.958, 0.9178], ["O", 0.7092, 0.3345, 0.7566], ["O", 0.4526, 0.9249, 0.5956], ["Y", 0.0311, 0.5243, 0.8357], ["Y", 0.5137, 0.9792, 0.9447], ["O", 0.6523, 0.6004, 0.9696], ["Y", 0.0505, 0.2404, 0.6255], ["O", 0.7293, 0.8649, 0.5732], ["O", 0.5015, 0.363, 0.7939], ["O", 0.6317, 0.6305, 0.4766], ["O", 0.7744, 0.251, 0.8546], ["O", 0.5564, 0.8759, 0.5237], ["O", 0.7438, 0.6343, 0.5902], ["O", 0.5083, 0.4362, 0.4981], ["O", 0.7408, 0.2663, 0.5058], ["O", 0.6132, 0.7728, 0.8048], ["O", 0.7006, 0.0087, 0.9557], ["Y", 0.5064, 0.6828, 0.7577], ["O", 0.1809, 0.0766, 0.5832], ["O", 0.7297, 0.7769, 0.6646], ["O", 0.1839, 0.6342, 0.6551], ["Y", 0.4651, 0.1735, 0.7855], ["O", 0.1456, 0.6376, 0.791], ["Y", 0.05, 0.2966, 0.7439], ["O", 0.4389, 0.2395, 0.7177], ["O", 0.3312, 0.3307, 0.9744], ["Y", 0.3833, 0.819, 0.5495], ["O", 0.319, 0.1428, 0.8245], ["Y", 0.7922, 0.3355, 0.6663], ["Y", 0.946, 0.028, 0.9258], ["Y", 0.5044, 0.8702, 0.8469], ["O", 0.3488, 0.7084, 0.7232], ["O", 0.4218, 0.3209, 0.5571], ["Y", 0.9212, 0.982, 0.822], ["Y", 0.7301, 0.5299, 0.9086], ["O", 0.4824, 0.1628, 0.9453], ["O", 0.0738, 0.5373, 0.4877], ["O", 0.6104, 0.2062, 0.5781], ["Y", 0.0228, 0.7552, 0.7757], ["O", 0.9152, 0.6408, 0.7376], ["Y", 0.0307, 0.7735, 0.8912], ["Y", 0.5474, 0.1216, 0.6854], ["O", 0.2289, 0.3143, 0.7666], ["O", 0.2441, 0.5654, 0.5586], ["O", 0.9285, 0.9032, 0.6504], ["Y", 0.5643, 0.848, 0.6596], ["Y", 0.3527, 0.8868, 0.7243], ["Y", 0.7857, 0.5067, 0.7421], ["O", 0.9648, 0.2569, 0.5518], ["Y", 0.4446, 0.472, 0.8443], ["O", 0.0748, 0.9312, 0.7933], ["O", 0.3438, 0.3437, 0.8775], ["O", 0.5631, 0.8045, 0.9481], ["O", 0.1283, 0.2156, 0.6855], ["Y", 0.2738, 0.6908, 0.8351], ["O", 0.0716, 0.9164, 0.9306], ["Y", 0.7818, 0.1597, 0.7482], ["Y", 0.7881, 0.2371, 0.5729], ["O", 0.0256, 0.5221, 0.5666], ["Y", 0.1739, 0.252, 0.9415], ["O", 0.5449, 0.0059, 0.813], ["O", 0.1097, 0.3491, 0.8908], ["Y", 0.4931, 0.3231, 0.6171], ["Y", 0.1225, 0.9291, 0.5507], ["Y", 0.1064, 0.7983, 0.651], ["Y", 0.8546, 0.902, 0.5275], ["Y", 0.0741, 0.3825, 0.5267], ["Y", 0.3549, 0.5964, 0.6726], ["Y", 0.5555, 0.2625, 0.5179], ["O", 0.9592, 0.6956, 0.8347], ["O", 0.3389, 0.9577, 0.9706], ["O", 0.4742, 0.6751, 0.5462], ["O", 0.615, 0.5609, 0.7311], ["O", 0.1604, 0.3282, 0.5843], ["Y", 0.8413, 0.7792, 0.6137], ["Y", 0.2832, 0.3158, 0.6961], ["Y", 0.6776, 0.3662, 0.8218], ["O", 0.2316, 0.1304, 0.9025], ["Y", 0.0017, 0.5377, 0.6902], ["O", 0.7696, 0.0539, 0.8025], ["Y", 0.8835, 0.5213, 0.6049], ["O", 0.2218, 0.4727, 0.8314], ["Y", 0.858, 0.8125, 0.7088], ["O", 0.3163, 0.424, 0.6427], ["O", 0.522, 0.4898, 0.5998], ["O", 0.7839, 0.7723, 0.4963], ["Y", 0.1044, 0.6527, 0.5332], ["O", 0.0246, 0.3384, 0.8134], ["O", 0.2127, 0.9285, 0.6789], ["O", 0.6074, 0.4666, 0.8691], ["O", 0.1066, 0.6002, 0.8879], ["O", 0.9108, 0.3839, 0.7194], ["O", 0.2042, 0.7951, 0.5128], ["O", 0.9043, 0.4695, 0.8832], ["O", 0.8083, 0.0706, 0.5416], ["O", 0.9641, 0.6666, 0.6411], ["O", 0.9673, 0.1038, 0.8674], ["O", 0.2583, 0.0102, 0.7554], ["O", 0.6056, 0.3767, 0.6674], ["Y", 0.3122, 0.002, 0.6292], ["O", 0.4057, 0.9782, 0.8891], ["O", 0.8819, 0.8987, 0.8816], ["O", 0.9859, 0.8152, 0.5621], ["Y", 0.6735, 0.0955, 0.8542], ["O", 0.3756, 0.1785, 0.6263], ["O", 0.7828, 0.9759, 0.7177], ["Y", 0.2433, 0.4868, 0.9008], ["O", 0.7263, 0.1795, 0.6874], ["O", 0.367, 0.9014, 0.4865], ["Y", 0.6374, 0.563, 0.6418], ["O", 0.4376, 0.9792, 0.6781], ["O", 0.5202, 0.0899, 0.5108], ["O", 0.2213, 0.8518, 0.5964], ["O", 0.1391, 0.453, 0.7171], ["Y", 0.2044, 0.2942, 0.8315], ["O", 0.193, 0.8396, 0.8661], ["O", 0.5968, 0.098, 0.746], ["O", 0.2196, 0.2861, 0.5062], ["O", 0.8325, 0.4725, 0.9604], ["O", 0.8806, 0.1894, 0.63], ["Y", 0.9955, 0.515, 0.9379], ["O", 0.3585, 0.837, 0.8063]]}, "definitions": "The barrier for holes is the channel's valence edge less the insulator's, and that for electrons is the insulator's conduction edge less the channel's. By our own rule, the glass's valence edge passes over one filled level for every 20 anions, which in oxides usually puts it 0.2 to 0.7 eV under the highest, and with nitrogen can put it further. Its conduction edge passes over up to as many empty levels that are spread over fewer than ten atoms.", "run_times": ["r²SCAN and HSE06 on the channel's crystal in our DFT code (8 atoms): 64 s on 16 vCPUs (AMD EPYC).", "melt, quench and vibrations of the glass with PET-MAD, 6 runs (100 atoms): 794 to 1,457 s each on 4 vCPUs (AMD EPYC, Intel Xeon).", "r²SCAN relaxation of the glass in our DFT code, 6 runs (100 atoms): 71 to 793 s each on 16 vCPUs (AMD EPYC, Intel Xeon).", "levels of the glass in our DFT code, once with HSE06 and twice with dielectric-dependent PBE0, 6 runs (100 atoms): 268 to 374 s each on 16 vCPUs (AMD EPYC, Intel Xeon).", "melt and quench of the insulator on the channel with PET-MAD, 10 runs (250 atoms): 678 to 2,025 s each on 16 vCPUs (AMD EPYC, Intel Xeon).", "r²SCAN relaxation of the stack in our DFT code, 10 runs (250 atoms): 273 to 934 s each on 16 vCPUs (AMD EPYC, Intel Xeon)."]}